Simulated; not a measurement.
{"formula": "La2AlGe2", "space_group": "C2/m", "property": "Bader charges", "method": {"name": "r²SCAN, with Bader's analysis of the density", "program": "our DFT code", "known_error": "In our tests on over 100 crystals, our DFT code's and VASP's mean charges of an element differed by 0.01 e in the median, and by about 0.3 e at most, in perchlorates, where our DFT code's match a calculation with all the electrons."}, "notes": ["Sites are numbered by element in the order of the structure's list, and are given only where an element's atoms differ by 0.05 e or more.", "A Bader charge is not an oxidation state: in a salt it's usually smaller, and in an alloy it also counts how the atoms share the space.", "Our own script averages the atoms' charges, and gives any maximum of the density on a bond between two like atoms of a non-metal or metalloid to those atoms.", "Electrons between the atoms, as in an electride, count as an atom's unless the density has a maximum there."], "values": {"mean_charges_e": {"La": 1.36, "Al": 0.83, "Ge": -1.77}, "charges_of_unlike_sites_e": {"La1": 1.31, "La2": 1.41, "Ge1": -1.66, "Ge2": -1.88}, "mean_basin_volumes_Å3": {"La": 24.5, "Al": 15.2, "Ge": 31.5}}, "structure": {"cell": {"a": 11.515, "b": 4.313, "c": 11.001, "beta": 111.28}, "sites": [["La", "4i", 0.0906, 0, 0.4113], ["La", "4i", 0.2998, 0, 0.8547], ["Al", "4i", 0.4425, 0, 0.1969], ["Ge", "4i", 0.0526, 0, 0.9192], ["Ge", "4i", 0.3413, 0, 0.3594]], "relaxed_in": "r²SCAN", "starting_structure": "a calculated one from the Alexandria database"}, "ground_state": {"method": "r²SCAN", "program": "our DFT code", "energy_above_hull_meV_per_atom": 34, "magnetic_order": "none"}, "run_times": {"this_property": ["Our DFT code, r²SCAN single point with Bader charges (10 atoms, 400 k-points): 24 s on 16 vCPUs (Intel Xeon)."]}}